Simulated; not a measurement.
{"formula": "MgRu2Al3", "space_group": "P4/mmm", "property": "relaxed structure and formation energy", "method": {"name": "r²SCAN", "program": "dft", "known_error": "On alloys and other crystals with few anions or none in our tests, it missed measured formation enthalpies by 0.05 eV per atom and volumes by 1.5% on average. Its competing phases and elements may have used any of our builds. Put on one zero, their energies agreed within 0.13 meV per atom in nine of ten, but about one magnetic run in fifty ended in another state."}, "notes": ["A learned potential took the relaxation's first steps, and DFT finished it. No distortion of lower symmetry was looked for, except any that an order of spins or orbitals brings, so the crystal may be unstable against one.", "The hull is built from a list of measured and predicted phases of these elements, in the same method. Most of those were relaxed by a learned potential and then loosely by DFT, which in a few left the potential's cell as it was.", "In our tests the cohesive energies of 22 transition metals missed by 0.4 eV per atom on average, and a compound carries its elements' errors in proportion.", "The states at the Fermi level are averaged over about 0.1 eV.", "A label such as Al1 counts that element's sites, in the structure's order.", "The formation energy is relative to hcp Mg, hcp Ru and fcc Al.", "Our list of phases has no other structure of this formula, so none was compared."], "structure": {"cell": {"a": 3.077, "c": 9.318}, "sites": [["Mg", "1a", 0, 0, 0], ["Ru", "2g", 0, 0, 0.3377], ["Al", "1d", 0.5, 0.5, 0.5], ["Al", "2h", 0.5, 0.5, 0.2048]], "relaxed_in": "r²SCAN", "before_relaxation": {"source": "a calculated one from the Alexandria database", "space_group": "P4/mmm", "cell": {"a": 3.107, "c": 9.315}, "sites": [["Mg", "1a", 0, 0, 0], ["Ru", "2g", 0, 0, 0.3361], ["Al", "1d", 0.5, 0.5, 0.5], ["Al", "2h", 0.5, 0.5, 0.2033]]}}, "values": {"formation_energy_eV_per_atom": -0.569, "energy_above_hull_meV_per_atom": 70, "cohesive_energy_eV_per_atom": 4.75, "band_gap_eV": 0.0, "states_at_fermi_level_per_eV_per_atom": 0.21, "unenhanced_sommerfeld_coefficient_mJ_per_K2_per_mol_of_atoms": 0.49, "density_g_per_cm3": 5.78, "volume_Å3_per_atom": 14.71, "magnetic_order": "none", "dimensions_of_bonding": 3, "is_polar": false, "nearest_neighbours_Å": {"Ru–Al": 2.5, "Mg–Al": 2.89}, "neighbours": {"Mg": "8 Al at 2.89 Å, 4 Mg at 3.08 Å and 2 Ru at 3.15 Å", "Ru": "8 Al (4 at 2.50 and 4 at 2.65 Å), 5 Ru (1 at 3.03 and 4 at 3.08 Å) and 1 Mg at 3.15 Å", "Al1": "8 Ru at 2.65 Å and 6 Al (2 at 2.75 and 4 at 3.08 Å)", "Al2": "4 Ru at 2.50 Å, 5 Al (1 at 2.75 and 4 at 3.08 Å) and 4 Mg at 2.89 Å"}, "lowest_mixture_of_other_formulas": [{"formula": "Ru2Al3", "space_group": "I4/mmm", "share_of_atoms": 0.833, "formation_energy_eV_per_atom": -0.766, "structure_is_from": "the Materials Project"}, {"formula": "Mg", "share_of_atoms": 0.167}], "energy_above_that_mixture_meV_per_atom": 70}, "notes_on_the_results": {"notes": ["No lower state came from starting with parallel spins."]}, "run_times": {"relaxation_and_ground_state": ["The learned potential PET-MAD, first guess at the structure, which DFT may not use (6 atoms): 12 s on 4 vCPUs (AMD EPYC).", "r²SCAN single point, 5 runs (6 atoms): from 5 s (384 k-points, light settings) to 9 s (384 k-points, spin-polarised, light settings) on 4 vCPUs (AMD EPYC), summing to 39 s.", "r²SCAN relaxation (6 atoms, 432 k-points, 6 steps): 11 s on 4 vCPUs (AMD EPYC).", "r²SCAN relaxation (6 atoms, 972 k-points, 6 steps): 10 s on 16 vCPUs (AMD EPYC).", "r²SCAN single point with band energies (6 atoms, 486 k-points, bands at 234 k-points): 9 s on 4 vCPUs (AMD EPYC).", "Together these used 7.4 vCPU-minutes."]}}